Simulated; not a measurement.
{"formula": "YMg3Pd4", "space_group": "P4/mmm", "property": "Bader charges", "method": {"name": "r²SCAN, with Bader's analysis of the density", "program": "our DFT code", "known_error": "In our tests on over 100 crystals, our DFT code's and VASP's mean charges of an element differed by 0.01 e in the median, and by about 0.3 e at most, in perchlorates, where our DFT code's match a calculation with all the electrons."}, "notes": ["A Bader charge is not an oxidation state: in a salt it's usually smaller, and in an alloy it also counts how the atoms share the space.", "Our own script averages the atoms' charges, and gives any maximum of the density on a bond between two like atoms of a non-metal or metalloid to those atoms.", "Electrons between the atoms, as in an electride, count as an atom's unless the density has a maximum there."], "values": {"mean_charges_e": {"Y": 1.66, "Mg": 1.57, "Pd": -1.59}, "mean_basin_volumes_Å3": {"Y": 14.2, "Mg": 5.9, "Pd": 26.7}}, "structure": {"cell": {"a": 4.647, "c": 6.408}, "sites": [["Y", "1a", 0, 0, 0], ["Mg", "1b", 0, 0, 0.5], ["Mg", "1c", 0.5, 0.5, 0], ["Mg", "1d", 0.5, 0.5, 0.5], ["Pd", "4i", 0, 0.5, 0.2661]], "relaxed_in": "r²SCAN", "starting_structure": "a calculated one from the Alexandria database"}, "ground_state": {"method": "r²SCAN", "program": "our DFT code", "energy_above_hull_meV_per_atom": 24, "magnetic_order": "none"}, "run_times": {"this_property": ["Our DFT code, r²SCAN single point with Bader charges (8 atoms, 640 k-points): 18 s on 4 vCPUs (AMD EPYC)."]}}